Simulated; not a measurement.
{"formula": "BaMg6Ga2", "space_group": "P4/mmm", "property": "relaxed structure and formation energy", "method": {"name": "r²SCAN", "program": "dft", "known_error": "On alloys and other crystals with few anions or none in our tests, it missed measured formation enthalpies by 0.05 eV per atom and volumes by 1.5% on average. Its competing phases and elements may have used any of our builds. Put on one zero, their energies agreed within 0.13 meV per atom in nine of ten, but about one magnetic run in fifty ended in another state."}, "notes": ["A learned potential took the relaxation's first steps, and DFT finished it. No distortion of lower symmetry was looked for, except any that an order of spins or orbitals brings, so the crystal may be unstable against one.", "The hull is built from a list of measured and predicted phases of these elements, in the same method. Most of those were relaxed by a learned potential and then loosely by DFT, which in a few left the potential's cell as it was.", "The states at the Fermi level are averaged over about 0.1 eV.", "A label such as Mg1 counts that element's sites, in the structure's order.", "The formation energy is relative to bcc Ba, hcp Mg and α-Ga.", "Our list of phases has no other structure of this formula, so none was compared."], "values": {"formation_energy_eV_per_atom": -0.217, "energy_above_hull_meV_per_atom": 15, "cohesive_energy_eV_per_atom": 2.22, "band_gap_eV": 0.0, "states_at_fermi_level_per_eV_per_atom": 0.37, "unenhanced_sommerfeld_coefficient_mJ_per_K2_per_mol_of_atoms": 0.88, "density_g_per_cm3": 3.2, "volume_Å3_per_atom": 24.38, "magnetic_order": "none", "dimensions_of_bonding": 3, "is_polar": false, "nearest_neighbours_Å": {"Ga–Ga": 2.64, "Mg–Ga": 2.81, "Mg–Mg": 3.15, "Ba–Ga": 3.59}, "neighbours": {"Ba": "8 Ga at 3.59 Å and 8 Mg at 3.69 Å", "Mg1": "12 Mg (8 at 3.15 and 4 at 3.34 Å) [cuboctahedron]", "Mg2": "12 Mg (8 at 3.15 and 4 at 3.34 Å)", "Mg3": "2 Ga at 2.81 Å (114° apart), 8 Mg (4 at 3.15 and 4 at 3.34 Å) and 2 Ba at 3.69 Å", "Ga": "1 Ga at 2.64 Å, 4 Mg at 2.81 Å and 4 Ba at 3.59 Å"}, "lowest_mixture_of_other_formulas": [{"formula": "BaMg5Ga2", "space_group": "Immm", "share_of_atoms": 0.889, "formation_energy_eV_per_atom": -0.261, "structure_is_from": "OQMD"}, {"formula": "Mg", "share_of_atoms": 0.111}], "energy_above_that_mixture_meV_per_atom": 15}, "structure": {"cell": {"a": 4.722, "c": 9.84}, "sites": [["Ba", "1a", 0, 0, 0], ["Mg", "1b", 0, 0, 0.5], ["Mg", "1d", 0.5, 0.5, 0.5], ["Mg", "4i", 0, 0.5, 0.2886], ["Ga", "2h", 0.5, 0.5, 0.1341]], "relaxed_in": "r²SCAN", "before_relaxation": {"source": "a calculated one from the Alexandria database", "space_group": "P4/mmm", "cell": {"a": 4.668, "c": 10.243}, "sites": [["Ba", "1a", 0, 0, 0], ["Mg", "1b", 0, 0, 0.5], ["Mg", "1d", 0.5, 0.5, 0.5], ["Mg", "4i", 0, 0.5, 0.2878], ["Ga", "2h", 0.5, 0.5, 0.1291]]}}, "notes_on_the_results": {"notes": ["The relaxed crystal is itself among the listed phases, one from Alexandria.", "No moments survive from a start with parallel spins."]}, "run_times": {"relaxation_and_ground_state": ["The learned potential PET-MAD, first guess at the structure, which DFT may not use (9 atoms): 15 s on 4 vCPUs (AMD EPYC).", "r²SCAN single point, 3 runs (9 atoms): from 5 s (144 k-points, light settings) to 11 s (144 k-points, spin-polarised, light settings) on 4 vCPUs, summing to 26 s.", "r²SCAN single point (9 atoms, 432 k-points): 8 s on 16 vCPUs (AMD EPYC).", "r²SCAN relaxation, 2 runs (9 atoms): 22 s (432 k-points, 4 steps) and 29 s (192 k-points, 5 steps) on 4 vCPUs (Intel Xeon).", "r²SCAN single point with band energies (9 atoms, 196 k-points, bands at 121 k-points): 12 s on 4 vCPUs (AMD EPYC 9R45).", "Together these used 9.1 vCPU-minutes."]}}